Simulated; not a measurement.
{"formula": "Al2SiSe", "space_group": "I-42d", "property": "lattice thermal conductivity", "of": {"temperature_K": 300}, "method": {"name": "the phonons' Boltzmann equation with three-phonon, four-phonon and isotope scattering, and wave-like tunnelling between branches, on forces from r²SCAN", "program": "The DFT code, phono3py 4.13 and FourPhonon 1.3, with our own scripts for the force constants", "known_error": "In our test of r²SCAN near 300 K on 44 crystals that are bonded in three dimensions, it lay typically 13% above single crystals' measured values and 50% above polycrystals', and one in ten was off by a factor of 2."}, "notes": ["The crystal is taken as perfectly ordered, and any mixing of its elements on one kind of site, as in a solid solution, would usually lower the conductivity, and greatly if their masses differ widely.", "The conductivity is a mean over directions, for the perfect lattice as it is at 0 K, whether or not that survives to this temperature.", "The force constants were fitted to the forces in 140 randomly displaced supercells, with Born charges found by perturbation theory with r²SCAN.", "The strongest bonds set the cubic forces' share, which says little of a loosely held atom.", "The carriers' medians are weighted by the heat that each mode carries, and that of the free path needn't be the product of the other two. These medians follow whichever modes still carry the heat, so more scattering can raise them.", "Branches are counted from the lowest at each wavevector.", "The phonons' mesh has 1,210 wavevectors, and a listed mode's share of the heat is that of all its equivalent wavevectors together. The modes nearest Γ also stand for the longer waves that the mesh misses, so their shares, and those of the lowest frequencies, depend on the mesh.", "Tunnelling between branches is in the conductivity, and is left out of the shares of the heat and of the medians.", "The grains' walls are taken to scatter every phonon. The values by axis within one grain have the bulk crystal's tunnelling.", "Wavevectors q are in the reciprocal axes of the conventional cell.", "The remaining notes are on the crystal's structure and ground state.", "The gap in r²SCAN is typically 20 to 30% too narrow, by our tests."], "structure": {"cell": {"a": 5.702, "c": 11.528}, "sites": [["Al", "8d", 0.2298, 0.25, 0.125], ["Si", "4a", 0, 0, 0], ["Se", "4b", 0, 0, 0.5]], "relaxed_in": "r²SCAN", "starting_structure": "a calculated one from the Alexandria database"}, "values": {"conductivity_W_per_m_K": 18, "conductivity_by_axis_W_per_m_K": {"a": 18, "b": 18, "c": 18}, "isotopically_pure_conductivity_W_per_m_K": 19, "conductivity_in_100_nm_grains_W_per_m_K": 8.5, "conductivity_by_axis_within_one_100_nm_grain_W_per_m_K": {"a": 8.8, "b": 8.8, "c": 7.8}, "frequency_below_which_heat_is_carried_in_100_nm_grains_cm-1": {"50%": 85, "90%": 153}, "percent_of_heat_by_the_lowest_three_branches_in_100_nm_grains": 60, "lattice_thermal_diffusivity_mm2_per_s": 12, "isochoric_heat_capacity_MJ_per_m3_K": 1.54, "heat_carriers": {"median_free_path_nm": 120, "median_speed_km_per_s": 2.9, "median_lifetime_ps": 34, "percent_of_heat_capacity_that_carries_half_the_heat": 1.7}, "frequency_below_which_heat_is_carried_cm-1": {"50%": 63, "90%": 131}, "percent_of_heat_by_frequency_cm-1": {"0 to 40": 26, "40 to 60": 19, "60 to 80": 21, "80 to 100": 13, "100 to 120": 8, "120 to 140": 5, "140 to 160": 4, "over 160": 4}, "percent_of_heat_by_branch": {"1": 36, "2": 24, "3": 18, "4": 3, "5": 5, "6": 4, "7 to 24": 11}, "modes_that_carry_the_most_heat": [{"branch": 1, "at": "q = (1/11, 0, 1/5)", "equivalent_wavevectors": 8, "frequency_cm-1": 23, "speed_km_per_s": 2.9, "lifetime_ps": 420, "percent_of_heat": 4.7}, {"branch": 3, "at": "q = (1/11, 0, 0)", "equivalent_wavevectors": 4, "frequency_cm-1": 31, "speed_km_per_s": 5.7, "lifetime_ps": 200, "percent_of_heat": 4.6}, {"branch": 2, "at": "q = (1/11, 0, 0)", "equivalent_wavevectors": 4, "frequency_cm-1": 21, "speed_km_per_s": 3.9, "lifetime_ps": 300, "percent_of_heat": 3.2}, {"branch": 3, "at": "q = (0, 0, 1/5)", "equivalent_wavevectors": 2, "frequency_cm-1": 34, "speed_km_per_s": 5.9, "lifetime_ps": 140, "percent_of_heat": 2.0}, {"branch": 1, "at": "q = (1/11, 1/11, 0)", "equivalent_wavevectors": 4, "frequency_cm-1": 20, "speed_km_per_s": 2.7, "lifetime_ps": 380, "percent_of_heat": 1.7}, {"branch": 1, "at": "q = (1/11, 0, 0)", "equivalent_wavevectors": 4, "frequency_cm-1": 21, "speed_km_per_s": 3.9, "lifetime_ps": 160, "percent_of_heat": 1.7}, {"branch": 3, "at": "q = (1/11, 0, 1/5)", "equivalent_wavevectors": 8, "frequency_cm-1": 50, "speed_km_per_s": 6.0, "lifetime_ps": 34, "percent_of_heat": 1.6}, {"branch": 1, "at": "q = (1/11, 1/11, 1/5)", "equivalent_wavevectors": 8, "frequency_cm-1": 29, "speed_km_per_s": 3.1, "lifetime_ps": 140, "percent_of_heat": 1.5}], "heat_capacity_weighted_anharmonic_linewidth_percent_of_frequency": 0.77, "cubic_forces_at_classical_thermal_displacements_percent_of_harmonic": 18, "four_phonon_percent_of_heat_carrying_phonons_scattering": 7, "tunnelling_percent_of_conductivity": 1}, "ground_state": {"method": "r²SCAN", "program": "dft", "energy_above_hull_meV_per_atom": 71, "magnetic_order": "none"}, "notes_on_the_results": {"notes": ["The conductivity would be 8% higher without four-phonon scattering, and unchanged in the relaxation-time approximation.", "Our own correction for the longest sound waves, which phono3py's mesh samples poorly, gives 11% of the conductivity.", "By the fitted force constants, the lowest optical mode at Γ is 103 cm⁻¹, moving the atoms mostly perpendicular to c, with 56% of its kinetic energy on Se and 36% on Al; and the lowest mode of the waves that double the cell, at q = (1/2, 1/2, 0), is 76 cm⁻¹, moving the atoms mostly perpendicular to c, with 55% of its kinetic energy on Se, 32% on Al and 13% on Si.", "A separate calculation of its harmonic spectrum, by frozen waves, found no imaginary mode at its own wavevectors."]}, "run_times": {"this_property": ["Drawing of randomly displaced supercells: 1 s on 4 vCPUs (AMD EPYC).", "r²SCAN single point, 80 runs: from 7 s (32 atoms, 12 k-points) to 16 s (40 atoms, 12 k-points) on 16 vCPUs (AMD EPYC), summing to 15 min.", "r²SCAN single point, 64 runs: from 11 s (24 atoms, 9 k-points) to 40 s (40 atoms, 6 k-points) on 4 vCPUs (AMD EPYC), summing to 22 min.", "r²SCAN DFPT permittivity and Born charges with their ground state (8 atoms, 75 k-points, further k-points of its own for the field's response): 43 s on 4 vCPUs (AMD EPYC).", "phono3py and FourPhonon, phonon Boltzmann transport with three-phonon scattering and randomly sampled four-phonon processes, after a fit of force constants to given forces (8 atoms, 1,210 three-phonon q-points): 2.5 min on 16 vCPUs (AMD EPYC).", "Together these used 6.1 vCPU-hours."]}}